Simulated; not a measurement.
{"formula": "LaPO4", "space_group": "P6_222", "property": "Bader charges", "method": {"name": "r²SCAN, with Bader's analysis of the density", "program": "our DFT code", "known_error": "In our tests on over 100 crystals, our DFT code's and VASP's mean charges of an element differed by 0.01 e in the median, and by about 0.3 e at most, in perchlorates, where our DFT code's match a calculation with all the electrons."}, "notes": ["A Bader charge is not an oxidation state: in a salt it's usually smaller, and in an alloy it also counts how the atoms share the space.", "Our own script averages the atoms' charges, and gives any maximum of the density on a bond between two like atoms of a non-metal or metalloid to those atoms.", "The remaining notes are on the crystal's structure and ground state.", "A real form can lie above another if it is made at high pressure or temperature. DFT can also misrank two forms, as r²SCAN puts rutile above anatase, and hcp Co above bcc.", "The gap in r²SCAN is typically 20 to 30% too narrow, by our tests."], "values": {"mean_charges_e": {"La": 2.32, "P": 3.87, "O": -1.55}, "mean_basin_volumes_Å3": {"La": 18.7, "P": 2.8, "O": 16.4}}, "structure": {"cell": {"a": 7.239, "c": 6.464}, "sites": [["La", "3c", 0.5, 0, 0], ["P", "3d", 0.5, 0, 0.5], ["O", "12k", 0.136, 0.4477, 0.3121]], "relaxed_in": "r²SCAN", "starting_structure": "a calculated one from the Materials Project"}, "ground_state": {"method": "r²SCAN", "program": "our DFT code", "energy_above_hull_meV_per_atom": 36, "magnetic_order": "none"}, "notes_on_the_results": {"notes": ["The basins leave out 11% of the cell, where the density is under 0.001 electrons per bohr³.", "The remaining notes are on the crystal's structure and ground state.", "The crystal lies 36 meV per atom above another structure of this formula, a measured one (COD 9001647) in space group P2_1/c."]}, "run_times": {"this_property": ["Our DFT code, r²SCAN single point with Bader charges (18 atoms, 150 k-points): 31 s on 4 vCPUs (AMD EPYC)."]}}